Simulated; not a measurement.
{"formula": "Sr3Pd3In8", "space_group": "C2/m", "property": "orbital make-up of the electronic states", "method": {"name": "r²SCAN, with Löwdin's projections of the states", "program": "our DFT code", "known_error": "In our tests on 61 crystals, our DFT code and VASP agreed within 0.05 eV on a centre and 1 point on a share nine times in ten, but another choice of orbitals often changes a share by 10 to 60% of itself, and typically moves a centre by 0.1 eV, or by 0.3 for an early metal's d and 0.7 for a metal's p."}, "notes": ["Our DFT code projects the states on free atoms' orbitals, made orthogonal by Löwdin's method, and our own script averages over energy, so counts and shares are approximate.", "A shell's centre is the mean energy of the middle 80% of its filled states, over all its element's atoms, and its marks are the means around their 10% and 90% points. Its count includes its share of the bonds, so a formally empty shell has one too.", "Energies are from the Fermi level, and states are counted down to −12 eV, or −17 for In 5s and In 5p. A shell may have gaps between its marks, so its centre is a mean and needn't be a level. Weight in a distant band can pull a mark far out, and the centre too.", "Densities of states are of both spins, and are converged to about 5%, except beside narrow peaks and in dips. Those at the Fermi level are averaged over about 0.1 eV, so beside a steep edge they take in its tail.", "The rest of the states lies in shells that aren't named, such as most elements' outer s, or in no orbital, as between the atoms. Most metals' empty p shells aren't projected on, so their neighbours' counts and shares take in part of that weight.", "The empty d shell of Sr is projected on for the shares, and not for the counts.", "The d shell of Sr is wide enough to take in part of the neighbours' states, so its weight at the Fermi level can be too high.", "These states are calculated without spin–orbit coupling, which would split In 5p."], "values": {"filled_shells": {"Pd 4d": {"electrons_per_atom": 9.4, "centre_eV": -3.04, "lower_mark_eV": -4.1, "upper_mark_eV": -2.1}, "In 5s": {"electrons_per_atom": 1.2, "centre_eV": -5.57, "lower_mark_eV": -8.0, "upper_mark_eV": -1.7}, "In 5p": {"electrons_per_atom": 2.2, "centre_eV": -2.64, "lower_mark_eV": -6.5, "upper_mark_eV": -0.5}}, "states_at_the_fermi_level_per_eV_per_atom": 0.4, "mean_states_per_eV_per_atom_in_ranges_from_the_fermi_level": {"−1.5 to 0 eV": 0.45, "−0.3 to 0 eV": 0.38, "0 to 0.3 eV": 0.37, "0 to 1.5 eV": 0.38}, "shares_at_the_fermi_level_percent": {"In 5p": 55, "Sr 4d": 21, "Pd 4d": 10, "In 5s": 8, "the rest": 6}, "states_at_the_fermi_level_per_eV_per_atom_of_its_element": {"Sr 4d": 0.39, "Pd 4d": 0.19, "In 5s": 0.055, "In 5p": 0.38}}, "structure": {"cell": {"a": 17.355, "b": 4.875, "c": 9.729, "beta": 123.61}, "sites": [["Sr", "2a", 0, 0, 0], ["Sr", "4i", 0.2845, 0, 0.2885], ["Pd", "2c", 0, 0, 0.5], ["Pd", "4i", 0.3432, 0, 0.0045], ["In", "4i", 0.1365, 0, 0.4326], ["In", "4i", 0.1481, 0, 0.858], ["In", "4i", 0.3476, 0, 0.7295], ["In", "4i", 0.4926, 0, 0.3277]], "relaxed_in": "r²SCAN", "starting_structure": "a calculated one from the Alexandria database"}, "ground_state": {"method": "r²SCAN", "program": "our DFT code", "energy_above_hull_meV_per_atom": 54, "magnetic_order": "none"}, "notes_on_the_results": {"notes": ["Within 1.5 eV of the Fermi level the density of states, per eV and atom and averaged over about 0.1 eV, is highest (0.53) at −1.45 eV. Within 1.5 eV of the Fermi level it is lowest (0.30) at +1.15 eV."]}, "run_times": {"this_property": ["Our DFT code, r²SCAN single point with density of states, 2 runs (14 atoms, 8×8×8 k-mesh, 15×15×15 k-mesh for the density of states): 6.1 to 18 min each on 16 vCPUs.", "Of these, the runs added for the analysis of the shells (methods run: r²SCAN) used 4.7 vCPU-hours.", "Of these, the runs added for the analysis of the Fermi level (methods run: r²SCAN) used 97 vCPU-minutes.", "A calculation may also rest on runs that weren't added for it."]}}